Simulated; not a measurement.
{"formula": "Mg3Ag6Ga2", "space_group": "C2/m", "property": "electric field gradients and quadrupole couplings", "method": {"name": "r²SCAN", "program": "dft", "known_error": "In our tests on 74 crystals, 83 quadrupole couplings of various elements lay typically 10% from the measured ones, and within 25% four times in five, though small ones can be far off."}, "notes": ["The gradients are for atoms at rest. Vzz is the tensor's principal value of largest size. A coupling is the size of eQVzz/h, for the isotope's tabulated quadrupole moment Q (Stone, IAEA, INDC(NDS)-0833, 2021). A site's number counts its element's sites in the structure's order."], "caution": "Some of these results are doubtful; see the notes after them.", "structure": {"cell": {"a": 5.616, "b": 8.51, "c": 8.665, "beta": 106.21}, "sites": [["Mg", "2a", 0, 0, 0], ["Mg", "4i", 0.2698, 0, 0.3561], ["Ag", "4h", 0, 0.2086, 0.5], ["Ag", "8j", 0.0791, 0.2753, 0.8436], ["Ga", "4i", 0.2588, 0, 0.7305]], "relaxed_in": "r²SCAN", "starting_structure": "a calculated one from the Alexandria database"}, "values": {"sites": {"Mg1": {"Vzz_1e21_V_per_m2": 1.49, "asymmetry": 0.96, "isotope": "25Mg", "quadrupole_coupling_size_MHz": 7.18, "highest_NQR_line_MHz": 1.91}, "Mg2": {"Vzz_1e21_V_per_m2": -0.57, "asymmetry": 0.67, "isotope": "25Mg", "quadrupole_coupling_size_MHz": 2.74, "highest_NQR_line_MHz": 0.767}, "Ag1": {"Vzz_1e21_V_per_m2": null}, "Ag2": {"Vzz_1e21_V_per_m2": -3.07, "asymmetry": 0.82}, "Ga": {"Vzz_1e21_V_per_m2": 5.59, "asymmetry": 0.41, "Vzz_axis": "along c", "isotope": "69Ga", "quadrupole_coupling_size_MHz": 23.1, "highest_NQR_line_MHz": 11.9}}}, "ground_state": {"method": "r²SCAN", "program": "dft", "energy_above_hull_meV_per_atom": 70, "magnetic_order": "none"}, "notes_on_the_results": {"notes": ["In 10²¹ V/m², Vzz comes out as +0.65 (asymmetry 0.78) at Ag1. That isn't given as a value, since it changes much with the k-points.", "By Löwdin's projections, Ga's p orbital along the axis of Vzz holds 0.95 electrons, and the two across it 1.07 each on average. These counts move charge from anions to cations, so they compare only between sites with like neighbours, and to about 0.03 electron. In our tests an imbalance of under 0.2 electron followed the gradient poorly.", "At Mg1, Mg2 and Ag2, a coarser mesh of k-points may change the gradient by up to a quarter, or by 0.04 × 10²¹ V/m² where it is small.", "Where the asymmetry is near 1, Vzz's sign and axis say little."]}, "run_times": {"this_property": ["r²SCAN single point with electric field gradients, 2 runs (11 atoms): 16 s (432 k-points) and 42 s (1,152 k-points) on 16 vCPUs (Intel Xeon).", "r²SCAN single point (11 atoms, 432 k-points): 29 s on 16 vCPUs (Intel Xeon).", "Together these used 23 vCPU-minutes."]}}